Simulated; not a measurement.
{"formula": "Ce2IBr3", "space_group": "C2/m", "property": "a calculation that gave no result", "of": {"calculation": "relaxation and ground state"}, "method": {"name": "r²SCAN+rVV10", "program": "dft"}, "structure": {"cell": {"a": 18.895, "b": 4.108, "c": 14.419, "beta": 123.75}, "sites": [["Ce", "4i", 0.2449, 0, 0.3595], ["Ce", "4i", 0.2508, 0, 0.8617], ["I", "4i", 0.3976, 0, 0.815], ["Br", "4i", 0.1419, 0, 0.464], ["Br", "4i", 0.1422, 0, 0.9579], ["Br", "4i", 0.3741, 0, 0.2992]], "relaxed_in": null, "starting_structure": "a calculated one from the Alexandria database"}, "notes_on_the_results": {"notes": ["The electrons settled in another state when the bands were calculated."]}, "run_times": {"relaxation_and_ground_state": ["The learned potential PET-MAD, first guess at the structure, which DFT may not use (12 atoms): 16 s on 4 vCPUs (AMD EPYC).", "r²SCAN+rVV10 single point, 48 runs (spin-polarised): from 53 s (12 atoms, 36 k-points, light settings) to 20 min (24 atoms, 24 k-points, light settings) on 16 vCPUs, summing to 4.6 h.", "r²SCAN+rVV10 single point (12 atoms, 24 k-points, spin-polarised): 12 min on 4 vCPUs (Intel Xeon).", "r²SCAN+rVV10 relaxation, 12 runs (spin-polarised): from 4.8 min (12 atoms, 48 k-points, 5 steps) to 84 min (12 atoms, 48 k-points, 28 steps) on 16 vCPUs (Intel Xeon), summing to 4.8 h.", "r²SCAN+rVV10 relaxation, 7 runs (spin-polarised): from 11 min (12 atoms, 120 k-points, 5 steps) to 44 min (12 atoms, 108 k-points, 19 steps) on 32 vCPUs (Intel Xeon), summing to 2.9 h.", "r²SCAN+rVV10 relaxation, with its SCF unconverged, 12 runs (spin-polarised): from 2.3 min (12 atoms, 48 k-points) to 9.0 min (12 atoms, 108 k-points) on 16 vCPUs (Intel Xeon), summing to 56 min.", "r²SCAN+rVV10 single point, 2 runs (12 atoms, 36 k-points, light settings): 12 s each on 4 vCPUs (Intel Xeon).", "r²SCAN+rVV10 single point, 17 runs (24 atoms, spin-polarised, light settings): from 16 s (18 k-points) to 47 s (24 k-points) on 16 vCPUs (Intel Xeon), summing to 8.5 min.", "r²SCAN+rVV10 single point, with its SCF unconverged (24 atoms, 20 k-points, spin-polarised, light settings): 5.0 min on 16 vCPUs (Intel Xeon).", "r²SCAN+rVV10 relaxation, stopped by an error (12 atoms, 48 k-points, spin-polarised): 4.5 min on 16 vCPUs (Intel Xeon).", "r²SCAN+rVV10 single point with band energies, with its SCF unconverged, 2 runs (12 atoms, 108 k-points, bands at 116 k-points, spin-polarised): 7.6 to 13 min each on 16 vCPUs (Intel Xeon).", "r²SCAN+rVV10 single point with band energies, 3 runs (12 atoms, 108 k-points, bands at 116 k-points, spin-polarised): 6.5 to 33 min each on 16 vCPUs (Intel Xeon), summing to 51 min.", "r²SCAN+rVV10 single point with band energies (12 atoms, 108 k-points, bands at 116 k-points, spin-polarised): 5.7 min on 32 vCPUs (AMD EPYC).", "Together these used 286 vCPU-hours."]}}